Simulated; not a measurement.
{"formula": "Ba2SrCaNi", "space_group": "P4/mmm", "property": "plasma frequency and Fermi velocity", "method": {"name": "r²SCAN", "program": "The DFT code and BoltzTraP2 26.3.1", "known_error": "In our tests on 28 metals, its plasma frequencies missed the measured ones by 13% in the median and were mostly too high, most of all in the magnets Fe and FeSn, at 1.7 and 2.6 times the measured."}, "notes": ["BoltzTraP2 interpolated the bands from 828 irreducible k-points. The sums over the Fermi surface are at 300 K, without spin–orbit coupling. The plasma frequency is Drude's, unscreened. All electrons are taken to have one mean free path λ, which isn't calculated. Correlations that make electrons heavier are left out.", "These are the figures of the magnetic order that is given, and can change much with that order."], "caution": "The crystal's structure or ground state is in some doubt; see the notes after the results.", "values": {"plasma_frequency_eV": 2.56, "rms_fermi_velocity_1e5_m_per_s": 4.22, "resistivity_times_mean_free_path_1e-16_ohm_m2": 33.1, "lowest_plasma_frequency_eV": 2.51, "highest_plasma_frequency_eV": 2.67, "resistivity_times_mean_free_path_along_best_axis_1e-16_ohm_m2": 29.3, "resistivity_times_mean_free_path_along_worst_axis_1e-16_ohm_m2": 35.3}, "structure": {"cell": {"a": 6.154, "c": 5.889}, "sites": [["Ba", "2e", 0, 0.5, 0.5], ["Sr", "1a", 0, 0, 0], ["Ca", "1c", 0.5, 0.5, 0], ["Ni", "1d", 0.5, 0.5, 0.5]], "relaxed_in": "r²SCAN", "starting_structure": "a calculated one from the Alexandria database"}, "ground_state": {"method": "r²SCAN", "program": "dft", "energy_above_hull_meV_per_atom": 101, "magnetic_order": "antiferromagnetic"}, "notes_on_the_results": {"notes": ["The plasma frequency is 2.51 eV in the ab plane and 2.67 along c, with a root mean square of 2.56. On their own k-mesh, these sums have 0.63 states per eV and atom at the Fermi level.", "The resistivity times λ is 35.3 × 10⁻¹⁶ Ω m² in the ab plane and 29.3 along c, with a harmonic mean of 33.1.", "The remaining notes are on the crystal's structure and ground state.", "Only some starts reach its moments, and DFT often gives such a metal moments that the real one lacks, so this one's may not be real."]}, "run_times": {"this_property": ["r²SCAN single point with band energies, 9 runs (10 atoms, 192 k-points, spin-polarised): from 27 s (bands at 60 k-points) to 80 s (bands at 828 k-points) on 16 vCPUs (AMD EPYC), summing to 7.6 min.", "BoltzTraP2, band interpolation and Boltzmann transport, 5 runs (10 atoms, 12 bands): from 3 s (60 irreducible k-points) to 7 s (828 irreducible k-points) on 4 vCPUs (AMD EPYC), summing to 22 s.", "Together these used 2.0 vCPU-hours."]}}